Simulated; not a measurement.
{"formula": "URu2Si2", "space_group": "I4/mmm", "property": "the optical frequencies, with the atoms that move in each", "method": {"name": "lattice dynamics at Γ, starting from the crystal as relaxed in BLYP", "program": "our DFT code", "run_in": "BLYP", "as_run": ["Our DFT code calculated the vibrations at Γ by perturbation theory in BLYP, for the relaxed crystal, in its magnetic order and averaged over that order's domains."], "in_general": "The harmonic frequencies at the zone centre of the primitive cell are calculated in the ground state's own method and magnetic order, for a metal or an insulator. They leave out the longitudinal shift, anharmonicity and the rest of the zone, so they can't show that a crystal is stable. Against 15 or more crystals' measurements, r²SCAN's and HSE06's highest frequency was typically 2 or 3% off, more if soft. Our DFT code gives the force constants, or VASP the forces on displaced atoms, from which our own scripts take them. The scripts impose the crystal's symmetry and the acoustic sum rule, and find the modes."}, "notes": ["Our DFT code calculated the vibrations at Γ by perturbation theory in BLYP, for the relaxed crystal, in its magnetic order and averaged over that order's domains."], "values": {"lowest_optical_vibration_at_Γ_in_cm⁻¹": 92, "highest_vibration_at_Γ_without_the_longitudinal_shift_in_cm⁻¹": 382}, "structure": {"cell": {"a": 4.233, "c": 9.699}, "sites": [["U", "2a", 0, 0, 0], ["Ru", "4d", 0, 0.5, 0.25], ["Si", "4e", 0, 0, 0.3711]], "relaxed_in": "BLYP", "starting_structure": "a measured one from the Crystallography Open Database"}, "notes_on_the_results": {"notes": ["Optical vibrations at Γ in cm⁻¹, each with the element that has the largest share of its kinetic energy: 92 (52% U), 96 (×2, 51% U), 139 (100% Ru), 194 (×2, 77% Ru), 307 (82% Si), 330 (×2, 83% Si), 350 (×2, 77% Si), 382 (100% Si).", "Each element's frequency in cm⁻¹, if one of its atoms moved in every primitive cell, all in step, with the other atoms held, as a root mean square over sites and directions: U 71, Ru 181 and Si 319. The root mean square of all the frequencies at Γ, with the three acoustic ones as zero, is 234 cm⁻¹."]}, "run_times": {"this_calculation": ["Our DFT code, BLYP DFPT Γ-point phonons with their ground state (10 atoms, 576 k-points, spin-polarised): 16 min on 16 vCPUs (AMD EPYC)."]}}